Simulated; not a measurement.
{"material": "MgAg2In", "structure_type": "space group Fm-3m", "space_group": "Fm-3m (225)", "method": "Plane-wave PAW DFT, on a perfect, fully ordered crystal. r²SCAN, PBEsol and RPBE each relaxed it at 0 K within its space group, and searched its primitive cell for a lower electronic or magnetic state. Each keeps its own lattice. The main method is r²SCAN, whose lattice and moments any further method takes, with no such search. Spin–orbit coupling is left out unless it's named. The linearised Boltzmann equation was solved with harmonic phonons and their couplings from density-functional perturbation theory. It leaves out thermal expansion, anharmonicity, defects, and scattering by other electrons or by spins. A mean resistivity is that of the mean conductivity. A mean free path is the Fermi surface's ρλ over the resistivity, unless it's weighted by the current.", "lab_check": "This method missed its lab check. At room temperature the main method differed from the measured phonon-limited resistivities of 10 compounds by a factor of 1.6 on average (7 too low). Studies of one compound can differ by 70%. It differed from 16 less certain values, most of which include defects' resistance, by a factor of 1.9 on average (15 too low).", "conventional_cell_by_method": {"r²SCAN": {"a_A": 6.6918}, "PBEsol": {"a_A": 6.6411}, "RPBE": {"a_A": 6.8604}}, "primitive_cell_in_r²SCAN": {"vectors_A": [[0.0, 3.3459, 3.3459], [3.3459, 0.0, 3.3459], [3.3459, 3.3459, 0.0]], "fractional_sites": [["Mg", 0.0, 0.0, 0.0], ["Ag", 0.25, 0.25, 0.25], ["Ag", 0.75, 0.75, 0.75], ["In", 0.5, 0.5, 0.5]]}, "doubts": ["Some of these results are doubtful; see the notes after them."], "by_method": {"r²SCAN": {"resistivity_uohm_cm": {"295 K": 6.04, "373 K": 7.69, "673 K": 14.0}, "at_295_K": {"mean_free_path_nm": 20.0, "current_weighted_mean_free_path_nm": 22.4}, "on_the_0_K_Fermi_surface": {"electron_phonon_coupling": 0.318, "transport_coupling": 0.327, "log_mean_phonon_meV": 7.79, "squared_plasma_energy_eV2": 59.5}}, "PBEsol": {"resistivity_uohm_cm": {"295 K": 6.33, "373 K": 8.06, "673 K": 14.7}, "at_295_K": {"mean_free_path_nm": 18.7, "current_weighted_mean_free_path_nm": 21.7}, "on_the_0_K_Fermi_surface": {"electron_phonon_coupling": 0.331, "transport_coupling": 0.346, "log_mean_phonon_meV": 6.63, "squared_plasma_energy_eV2": 58.4}}, "r²SCAN with spin–orbit coupling": {"resistivity_uohm_cm": {"295 K": 6.25, "373 K": 7.96, "673 K": 14.5}, "at_295_K": {"mean_free_path_nm": 19.4, "current_weighted_mean_free_path_nm": 21.8}, "on_the_0_K_Fermi_surface": {"electron_phonon_coupling": 0.324, "transport_coupling": 0.334, "log_mean_phonon_meV": 7.68, "squared_plasma_energy_eV2": 58.7}}}, "no_result_at_295_K": {"RPBE": "Its harmonic phonons have imaginary modes, of up to 0.62i meV, beside which the resistivity has no converged value. With any such modes left out, the bulk's mean came to 8.23 µΩ cm at 295 K, which may be far off."}, "no_result_at_373_K": {"RPBE": "Its harmonic phonons have imaginary modes, of up to 0.63i meV, beside which the resistivity has no converged value. With any such modes left out, the bulk's mean came to 10.5 µΩ cm at 373 K, which may be far off."}, "no_result_at_673_K": {"RPBE": "Its harmonic phonons have imaginary modes, of up to 0.54i meV, beside which the resistivity has no converged value. With any such modes left out, the bulk's mean came to 19 µΩ cm at 673 K, which may be far off."}, "mean_resistivity_at_295_K": {"range_across_methods_as_percent_of_their_mean": 4.7, "over_copper's_in_the_same_functional": {"r²SCAN": 3.64, "PBEsol": 3.91, "r²SCAN with spin–orbit coupling": 3.77}}, "convergence_in_r²SCAN_at_295_K": {"meshes": {"electrons": [16, 16, 16], "phonons": [4, 4, 4], "scattering": [16, 16, 16]}, "compared_with": "only a scattering mesh of half the divisions", "largest_change_of_the_resistivity_along_an_axis_percent": -0.1}, "notes_on_the_results": {"doubts": ["In RPBE the program warned that its phonons hadn't converged with their meshes.", "Its lattice has imaginary harmonic phonons at 295 K in RPBE, of up to 0.62i meV. Whether the real crystal keeps this structure wasn't calculated."]}, "run_times": ["r²SCAN relaxation of the crystal, with a search for lower electronic states, in the DFT code (4 atoms): 56 s on 32 vCPUs (AMD EPYC).", "PBEsol relaxation of the crystal, with a search for lower electronic states, in the DFT code (4 atoms): 35 s on 32 vCPUs (Intel Xeon).", "RPBE relaxation of the crystal, with a search for lower electronic states, in the DFT code (4 atoms): 24 s on 32 vCPUs (AMD EPYC).", "r²SCAN phonons and phonon-limited resistivity, in the DFT code, 2 runs (4 atoms): 333 to 664 s each on 32 vCPUs (AMD EPYC 9755, Intel Xeon).", "PBEsol phonons and phonon-limited resistivity, in the DFT code (4 atoms): 59 s on one H100.", "RPBE phonons and phonon-limited resistivity, in the DFT code (4 atoms): 38 s on one H100.", "r²SCAN with spin–orbit coupling phonons and phonon-limited resistivity, in the DFT code, 2 runs (4 atoms): 89 to 97 s each on one H100.", "PBEsol phonons and phonon-limited resistivity, in the DFT code (4 atoms): 380 s on 32 vCPUs (AMD EPYC).", "RPBE phonons and phonon-limited resistivity, in the DFT code (4 atoms): 293 s on 32 vCPUs (Intel Xeon)."]}